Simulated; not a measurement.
{"title": "On amorphous HfO₂ with 6.7 F per nm², one Hf atom takes 2 acac in exchange for the surface's halide", "sort": "ligand exchange", "process": "A model of a step in thermal atomic layer etching. Materials and reagents are varied systematically, so this pair needn't be a known or workable etch.", "surface": "amorphous HfO₂ with 6.7 F per nm². The reacting atom is one of the top Hf atoms, chosen for its bonds to F. As prepared it has 5 F and 1 O as neighbours, of which 1 F is terminal. But the starting surface here is a rebuilt form that a search found, 0.21 eV below the prepared one in r²SCAN+rVV10, in which the Hf atom has 5 F and 1 O as neighbours. An O and an F beside that atom have traded sites.", "notation": "Each energy is that of its equation's right side less the left, so it's negative where energy is released. What isn't in square brackets is a gas. acac is acetylacetonate.", "series": [{"series": "On fluorides and fluorinated surfaces, a metal atom takes 2 acac in exchange for the surface's halide", "what_changes": "the surface", "here": "amorphous HfO₂ with 6.7 F per nm²"}, {"series": "On surfaces of HfO₂ that end in a halide, a metal atom takes 2 acac in exchange for the surface's halide", "what_changes": "the face or the site", "here": "amorphous HfO₂ with 6.7 F per nm²"}, {"series": "On amorphous HfO₂ with 6.7 F per nm², one Hf atom takes 2 of an anionic ligand in exchange for the surface's halide", "what_changes": "the ligand", "here": "acac"}, {"series": "On amorphous HfO₂ with 6.7 F per nm², one Hf atom takes one acac after another", "what_changes": "their number", "here": 2}], "method": {"slab": "The slab was cut from a glass that the learned potential PET-MAD-S 1.6 quenched from the melt, and that r²SCAN+rVV10 relaxed to zero stress. Its lower part is held, and carries three split water molecules. That potential placed the water, and annealed the slab, and r²SCAN+rVV10 then chose among several forms. The top's F atoms took the places of the hydroxyls from four split water molecules. For this record DFT relaxed all but the 49 held atoms of the slab's 97 (Hf₂₈H₆O₅₅F₈), in a periodic cell of 11.05 by 10.82 Å at 92° (1.19 nm²) that is 32.5 Å high.", "dft": "Plane-wave PAW DFT in our DFT code, with a cutoff of 570 eV (around which the plane waves fade out), the Γ point alone, Gaussian smearing of 0.02 eV and a dipole correction. Each gas is one molecule in a box, at the same cutoff. Structures were converged on r²SCAN+rVV10's own forces, to 0.03 eV/Å unless a doubt says otherwise, by our optimiser, in which a learned potential only chooses the next point. Each energy is then a single point with a search for lower electronic states, magnetic ones included. The values in HSE06-D3(BJ), rev-vdW-DF2, RPBE and ωB97M-V are such single points on r²SCAN+rVV10's structures, and not those methods' own minima or saddles. RPBE has no dispersion term, so can put a state that dispersion binds, as it does a large adsorbed molecule, far too high.", "search": "Each changed surface was searched with the potential PET-MAD-S 1.6, learned from r²SCAN without spin, with D3(BJ) added, in 144 to 528 relaxations from random starts, short hot dynamics, ligands placed anew and hops of anions. Only forms in which every ligand is whole and bonded to the reacting atom, and no other metal atom has moved by over 1.6 Å, were counted. Those counts include a deeper search, from new starts and with more moves of anions, for the surface with 2 acac on its Hf atom and 2 F fewer and the surface without its Hf atom and 4 F. The vacancy was also searched without the limit on moves, which gained 0.1 eV at most. More starts were then made from these states' forms and their relatives' (with other ligands, or more or fewer, on this slab or a like one), and most were first relaxed and ranked with a second learned potential. Such a start led DFT to the given form of [the starting surface], [the surface with 1 acac on its Hf atom and 1 F fewer] and [the surface with 2 acac on its Hf atom and 2 F fewer]. This record's counts and times leave out that ranking, and the starts that weren't kept. Molecules' shapes and spins were searched with the learned potential OrbMol-v2. DFT relaxed the lowest one or few of each, and its own lowest is given. A lower form may exist."}, "known_errors": ["This sort missed our check against the temperatures at which chlorosilanes and TiCl₄ begin to etch fluoride powders, which tests only an order. Over 17 cases, the energy of an atom's whole removal from one flat face in r²SCAN+rVV10 put 28 of 38 like pairs (74%) in the measured order, where the mark was 75% and chance gives 50%. Those cases rest on seven slabs, and no other ligand or sort of surface was tested.", "A search with twice the effort and another seed led DFT to a form of one of the changed surfaces over 0.1 eV lower in 11 of 46 repeated cases (by up to 1.33 eV). Those repeats were made without any deeper search. On halides, slabs with 1.5 to 2.1 times the atoms changed 12 cases' energies by 0.076 eV on average (2.1% of their mean size), and by at most 0.22. VASP, on the same structures and where it found the same total moments, changed 26 cases' energies by 0.035 eV on average (1.3% of their mean size), and by at most 0.18. A finer k-mesh changed 24 cases' energies by 0.007 eV on average (0.2% of their mean size), and by at most 0.08.", "With two or more ligands on the atom, one search alone can miss a far lower form. ", "Molecules and crystals passed our check of the changes between like cases, against measured or tabulated enthalpies, which include the vibrations that these energies lack. r²SCAN+rVV10's mean errors, with their shares of the enthalpies' mean size, were 0.17 eV (5%) for 19 sublimations of halides, 0.10 eV (9%) for 13 gaseous dimers and adducts, 0.31 eV (33%) for 9 gas reactions that each exchange two to four F for Cl (half of it from InF₃ alone) and 0.33 eV (35%) for 4 reactions that form gaseous acetylacetonates. In the first two groups its values mostly lie above the enthalpies. On r²SCAN+rVV10's structures the four shares were 4, 8, 50 and 52% in HSE06-D3(BJ); 11, 10, 39 and 46% in rev-vdW-DF2; 43, 42, 41 and 53% in RPBE; 4, 5, 35 and 24% in ωB97M-V.", "Energies are electronic ones, extrapolated to no smearing, with no zero-point, thermal or entropy terms and no spin–orbit coupling. They hold for this slab and coverage, and the slab's size wasn't varied for this case.", "These are differences between minima. No barrier was calculated, nor any decomposition of the ligands, and each gas is the one written molecule, though some would condense or form larger ones."], "doubts": ["This is one patch of 1.2 nm² of one glass, whose sites differ from each other and from other patches'."], "values": [{"quantity": "energy to take up the last ligand from its acid", "definition": "[the surface with 1 acac on its Hf atom and 1 F fewer] + Hacac → [the surface with 2 acac on its Hf atom and 2 F fewer] + HF", "eV": {"r²SCAN+rVV10": -0.22, "HSE06-D3(BJ)": -0.38, "rev-vdW-DF2": -0.23, "RPBE": 0.3, "ωB97M-V": -0.42}, "agreement": "The 4 methods with dispersion agree on the sign, and span 0.20 eV, or 91% of r²SCAN+rVV10's value. RPBE, without dispersion, has the opposite sign to r²SCAN+rVV10."}, {"quantity": "energy for the atom to leave with its ligands", "definition": "[the surface with 2 acac on its Hf atom and 2 F fewer] → [the surface without its Hf atom and 4 F] + HfF₂(acac)₂", "eV": {"r²SCAN+rVV10": 4.6, "HSE06-D3(BJ)": 4.49, "rev-vdW-DF2": 3.64, "RPBE": 0.61, "ωB97M-V": 4.88}, "agreement": "The 4 methods with dispersion agree on the sign, and span 1.24 eV, or 27% of r²SCAN+rVV10's value. RPBE, without dispersion, has the same sign as r²SCAN+rVV10."}, {"quantity": "energy for the atom to leave as its plain halide", "definition": "[the starting surface] → [the surface without its Hf atom and 4 F] + HfF₄", "eV": {"r²SCAN+rVV10": 4.53, "HSE06-D3(BJ)": 4.27, "rev-vdW-DF2": 3.63, "RPBE": 1.97, "ωB97M-V": 4.66}, "agreement": "The 4 methods with dispersion agree on the sign, and span 1.03 eV, or 23% of r²SCAN+rVV10's value. RPBE, without dispersion, has the same sign as r²SCAN+rVV10."}, {"quantity": "energy of the whole removal from this site", "definition": "[the starting surface] + 2 Hacac → [the surface without its Hf atom and 4 F] + HfF₂(acac)₂ + 2 HF", "eV": {"r²SCAN+rVV10": 3.95, "HSE06-D3(BJ)": 3.71, "rev-vdW-DF2": 3.28, "RPBE": 2.15, "ωB97M-V": 3.9}, "agreement": "The 4 methods with dispersion agree on the sign, and span 0.67 eV, or 17% of r²SCAN+rVV10's value. RPBE, without dispersion, has the same sign as r²SCAN+rVV10."}, {"quantity": "energy to take up the last ligand from another reagent", "definition": "[the surface with 1 acac on its Hf atom and 1 F fewer] + Sn(acac)₂ → [the surface with 2 acac on its Hf atom and 2 F fewer] + SnF(acac)", "eV": {"r²SCAN+rVV10": -0.45, "HSE06-D3(BJ)": -0.61, "rev-vdW-DF2": -0.49, "ωB97M-V": -0.57}}, {"quantity": "energy of the whole removal from this site by that reagent", "definition": "[the starting surface] + 2 Sn(acac)₂ → [the surface without its Hf atom and 4 F] + HfF₂(acac)₂ + 2 SnF(acac)", "eV": {"r²SCAN+rVV10": 3.49, "HSE06-D3(BJ)": 3.26, "rev-vdW-DF2": 2.76, "RPBE": 1.02, "ωB97M-V": 3.61}, "agreement": "The 4 methods with dispersion agree on the sign, and span 0.85 eV, or 24% of r²SCAN+rVV10's value. RPBE, without dispersion, has the same sign as r²SCAN+rVV10."}], "notes": ["In the search for the surface with 1 acac on its Hf atom and 1 F fewer, the learned potential met a form 0.14 eV below the given one, in which a ligand was no longer bonded to the reacting atom, and which DFT didn't calculate. That form was passed over, so the state may be metastable.", "With 1 acac, 1 of the surface's own F has gone to a new site, and that state's energy includes this, on which the methods can differ much.", "In the search for the surface with 2 acac on its Hf atom and 2 F fewer, the learned potential met a form 0.16 eV below the given one, in which a ligand was no longer bonded to the reacting atom, and which DFT didn't calculate. That form was passed over, so the state may be metastable.", "Around the vacancy, 1 of the surface's own O has changed site. That state's energy includes this, on which the methods can differ much."], "states": {"about": "All of these are r²SCAN+rVV10's, unless a key names another method. An atom's number is its place in the cell, and a bonded neighbour is any atom within about 1.3 times the sum of the covalent radii. A slab's gap and edges are those of the whole thin slab at its k-points, surface states and underside included, so they aren't the material's own. Where a molecule has no bound empty level, its LUMO is a state of its box. The dipole is the whole cell's, and is positive where its positive end is on top. Numbers differ from state to state. Positions are those of the reacting atom, its ligands and their bonded neighbours, or of the atoms around a vacancy, with the vacuum along +z.", "each": [{"state": "the starting surface", "formula": "Hf₂₈H₆O₅₅F₈", "other_starts_relaxed_by_dft_lie_higher_by_eV": [0.21], "bonded_neighbours_Å": {"Hf55": "F97 1.88, F72 2.07, F94 2.12, F96 2.16, F95 2.20, O81 1.94"}, "bonds_that_tie_it_to_the_surface_Å": {"Hf55": [1.94, 2.07, 2.12, 2.16, 2.2]}, "bader_charges_e": {"Hf55": 2.83}, "gap_eV": {"r²SCAN+rVV10": 4.42, "HSE06-D3(BJ)": 5.53}, "band_edges_from_the_vacuum_eV": {"r²SCAN+rVV10": {"highest_filled": -7.47, "lowest_empty": -3.05}, "HSE06-D3(BJ)": {"highest_filled": -8.19, "lowest_empty": -2.66}}, "dipole_e_Å": -0.63, "positions_Å": "Hf55 4.42 5.08 17.03; F72 5.22 3.18 17.17; O81 6.02 6.02 16.47; F94 3.00 6.65 17.15; F95 2.74 3.65 16.98; F96 3.51 5.46 15.11; F97 4.49 5.29 18.90"}, {"state": "the surface with 1 acac on its Hf atom and 1 F fewer", "formula": "Hf₂₈C₅H₁₃O₅₇F₇", "other_starts_relaxed_by_dft_lie_higher_by_eV": [0.2, 0.24, 0.24], "bonded_neighbours_Å": {"Hf55": "O81 1.94, O103 2.24, O44 2.25, O51 2.25, F72 1.98, F96 2.06, F94 2.24"}, "bonds_that_tie_it_to_the_surface_Å": {"Hf55": [1.94, 1.98, 2.06, 2.24, 2.25, 2.25]}, "ligands'_bonds_to_metal_atoms_Å": ["acac: O97–Hf79 2.12, O103–Hf55 2.24, O103–Hf79 2.30"], "rise_from_its_starting_place_Å": -1.08, "bader_charges_e": {"Hf55": 2.77, "O97": -1.26, "O103": -1.28, "sum over the ligands": -0.64}, "gap_eV": {"r²SCAN+rVV10": 3.41, "HSE06-D3(BJ)": 4.48}, "dipole_e_Å": 0.08}, {"state": "the surface with 2 acac on its Hf atom and 2 F fewer", "formula": "Hf₂₈C₁₀H₂₀O₅₉F₆", "other_starts_relaxed_by_dft_lie_higher_by_eV": [0.3, 0.3, 0.41, 0.57], "bonded_neighbours_Å": {"Hf55": "F95 1.93, F94 2.15, F93 2.22, O80 1.96, O102 2.18, O51 2.26, O116 2.28"}, "bonds_that_tie_it_to_the_surface_Å": {"Hf55": [1.96, 2.15, 2.22, 2.26]}, "ligands'_bonds_to_metal_atoms_Å": ["acac: O96–Hf73 2.15, O102–Hf55 2.18, O102–Hf73 2.33", "acac: O110–Hf78 2.15, O116–Hf55 2.28, O116–Hf78 2.41"], "rise_from_its_starting_place_Å": -0.31, "bader_charges_e": {"Hf55": 2.8, "O96": -1.25, "O102": -1.29, "O110": -1.27, "O116": -1.28, "sum over the ligands": -1.35}, "gap_eV": {"r²SCAN+rVV10": 3.05, "HSE06-D3(BJ)": 4.1}, "band_edges_from_the_vacuum_eV": {"r²SCAN+rVV10": {"highest_filled": -5.5, "lowest_empty": -2.45}, "HSE06-D3(BJ)": {"highest_filled": -6.18, "lowest_empty": -2.08}}, "dipole_e_Å": 0.57, "positions_Å": "O51 3.80 2.99 15.63; Hf55 4.49 4.85 16.73; Hf73 4.88 1.33 16.17; Hf78 1.75 3.16 15.39; O80 6.01 6.02 16.32; F93 3.18 6.62 17.00; F94 3.48 5.43 14.93; F95 4.78 5.15 18.61; O96 4.63 1.08 18.29; C97 5.34 1.33 19.30; C98 5.00 0.56 20.54; C99 6.40 2.25 19.30; C100 6.61 3.13 18.27; C101 7.75 4.08 18.28; O102 5.81 3.19 17.23; H103 5.17 -0.50 20.35; H104 5.58 0.88 21.41; H105 3.93 0.68 20.74; H106 7.05 2.29 20.16; H107 8.32 3.94 17.35; H108 7.38 5.11 18.29; H109 8.41 3.92 19.13; O110 0.42 2.35 16.86; C111 0.32 2.27 18.13; C112 -0.41 1.10 18.68; C113 0.87 3.23 18.98; C114 1.87 4.12 18.63; C115 2.26 5.17 19.63; O116 2.51 4.01 17.51; H117 -1.45 1.11 18.33; H118 -0.36 1.06 19.76; H119 0.03 0.20 18.25; H120 0.54 3.24 20.01; H121 2.46 6.11 19.12; H122 3.19 4.89 20.13; H123 1.47 5.28 20.36"}, {"state": "Hacac", "formula": "C₅H₈O₂", "bonded_neighbours_Å": {"H1": "O8 1.03"}, "bader_charges_e": {"H1": 0.65, "O8": -1.2}}, {"state": "HF", "formula": "HF", "bonded_neighbours_Å": {"H1": "F2 0.92"}, "bader_charges_e": {"H1": 0.72, "F2": -0.72}}, {"state": "the surface without its Hf atom and 4 F", "formula": "Hf₂₇H₆O₅₅F₄", "other_starts_relaxed_by_dft_lie_higher_by_eV": [0.21, 0.35, 0.42], "bonded_neighbours_Å": {"F92": "Hf82 1.91", "Hf82": "F92 1.91, O81 1.96, O67 1.99, O76 2.11, O54 2.18", "Hf77": "O23 2.00, O51 2.01, O73 2.07, O76 2.15, O53 2.24, O64 2.26", "Hf72": "O23 1.98, O57 1.99, O51 2.07, O65 2.08, F80 2.23, F75 2.34", "Hf70": "F69 1.89, O55 2.01, O78 2.05, O60 2.07, O66 2.11", "Hf24": "O44 2.00, O64 2.01, O25 2.02, O51 2.08, O10 2.11, O79 2.23", "O79": "Hf48 1.99, Hf38 2.20, Hf24 2.23", "Hf38": "O34 1.99, O29 2.05, O10 2.09, O55 2.13, O79 2.20, O83 2.29, O44 2.34"}, "gap_eV": {"r²SCAN+rVV10": 4.35, "HSE06-D3(BJ)": 5.45}, "dipole_e_Å": -0.44, "positions_Å": "Hf24 4.00 3.95 12.77; Hf38 6.21 5.76 11.69; Hf70 7.59 6.55 15.21; Hf72 4.60 1.57 15.97; Hf77 2.01 3.12 15.26; O79 4.14 6.14 12.36; Hf82 1.89 7.03 15.51; F92 3.17 6.84 16.91"}, {"state": "HfF₂(acac)₂", "formula": "HfC₁₀H₁₄O₄F₂", "bonded_neighbours_Å": {"Hf1": "F2 1.92, F3 1.92, O4 2.08, O24 2.08, O10 2.16, O18 2.16"}, "bader_charges_e": {"Hf1": 2.81, "F2": -0.72, "F3": -0.72, "O4": -1.26, "O10": -1.26, "O18": -1.26, "O24": -1.26}, "homo_lumo_gap_eV": {"r²SCAN+rVV10": 3.67, "HSE06-D3(BJ)": 4.49}, "positions_Å": "Hf1 9.68 7.57 11.35; F2 10.94 6.13 11.23; F3 8.15 6.63 12.02; O4 10.15 8.31 13.24; C5 10.85 9.28 13.69; C6 10.76 9.50 15.17; C7 11.67 10.09 12.90; C8 11.84 9.88 11.52; C9 12.80 10.74 10.75; O10 11.24 8.98 10.86; H11 11.38 10.32 15.51; H12 11.04 8.58 15.68; H13 9.72 9.70 15.43; H14 12.23 10.87 13.38; H15 13.56 10.11 10.31; H16 13.27 11.50 11.37; H17 12.26 11.22 9.93; O18 8.48 9.35 11.08; C19 8.05 9.97 10.06; C20 7.34 11.26 10.33; C21 8.20 9.51 8.75; C22 8.78 8.28 8.43; C23 8.85 7.81 7.02; O24 9.29 7.49 9.30; H25 7.02 11.76 9.42; H26 8.00 11.92 10.89; H27 6.48 11.06 10.96; H28 7.80 10.10 7.94; H29 8.40 8.51 6.32; H30 8.34 6.84 6.94; H31 9.89 7.64 6.75"}, {"state": "HfF₄", "formula": "HfF₄", "bonded_neighbours_Å": {"Hf1": "F5 1.89, F2 1.89, F4 1.89, F3 1.89"}, "bader_charges_e": {"Hf1": 2.78, "F5": -0.69}}, {"state": "Sn(acac)₂", "formula": "SnC₁₀H₁₄O₄", "bonded_neighbours_Å": {"Sn1": "O8 2.15, O22 2.15, O2 2.26, O16 2.26"}, "bader_charges_e": {"Sn1": 1.45, "O22": -1.25}}, {"state": "SnF(acac)", "formula": "SnC₅H₇O₂F", "bonded_neighbours_Å": {"Sn1": "F2 1.96, O9 2.13, O3 2.13"}, "bader_charges_e": {"Sn1": 1.44, "F2": -0.76, "O9": -1.25}}]}, "run_times": ["r²SCAN+rVV10 relaxation in our DFT code, with the learned potential PET-MAD choosing the steps, 22 runs (92 to 123 atoms): 44 to 218 s each on 16 vCPUs (AMD EPYC, AMD EPYC 9755, Intel Xeon).", "r²SCAN+rVV10 single point in our DFT code, with a search for lower electronic states, 22 runs (92 to 123 atoms): 86 to 560 s each on 16 vCPUs (AMD EPYC, AMD EPYC 9755, Intel Xeon).", "search for low forms with the learned potential PET-MAD and D3(BJ), 6 runs (92 to 123 atoms): 970 to 3,954 s each on 16 vCPUs (AMD EPYC, Intel Xeon).", "search for low forms with the learned potential PET-MAD and D3(BJ), 2 runs (92 to 97 atoms): 1,340 to 1,864 s each on 32 vCPUs (AMD EPYC, Intel Xeon).", "rev-vdW-DF2 single point in our DFT code, with a search for lower electronic states, 5 runs (92 to 123 atoms): 72 to 160 s each on 16 vCPUs (AMD EPYC, AMD EPYC 9755, Intel Xeon 6975P-C).", "RPBE single point in our DFT code, with a search for lower electronic states, 5 runs (92 to 123 atoms): 41 to 131 s each on 16 vCPUs (AMD EPYC, AMD EPYC 9755, Intel Xeon 6975P-C).", "HSE06-D3(BJ) single point in our DFT code, with a search for lower electronic states, 3 runs (97 to 123 atoms): 20 to 33 s each on one H100.", "ωB97M-V single point in our DFT code, with a search for lower electronic states, 3 runs (97 to 123 atoms): 51 to 59 s each on one H100.", "search for a molecule's low forms with the learned potential OrbMol-v2, 6 runs (2 to 31 atoms): 16 to 932 s each on 8 vCPUs (AMD EPYC, Intel Xeon).", "r²SCAN+rVV10 relaxation of a molecule in our DFT code, with the learned potential OrbMol-v2 choosing the steps, 6 runs (2 to 31 atoms): 12 to 823 s each on 16 vCPUs (AMD EPYC).", "r²SCAN+rVV10 single point of a molecule in our DFT code, with a search for lower electronic states, 4 runs (2 to 16 atoms): 32 to 57 s each on 8 vCPUs (AMD EPYC).", "rev-vdW-DF2 single point of a molecule in our DFT code, with a search for lower electronic states, 4 runs (2 to 16 atoms): 18 to 34 s each on 8 vCPUs (AMD EPYC).", "RPBE single point of a molecule in our DFT code, with a search for lower electronic states, 4 runs (2 to 16 atoms): 9 to 20 s each on 8 vCPUs (AMD EPYC).", "HSE06-D3(BJ) single point of a molecule in our DFT code, with a search for lower electronic states, 5 runs (5 to 31 atoms): 11 to 19 s each on one H200.", "ωB97M-V single point of a molecule in our DFT code, with a search for lower electronic states, 4 runs (15 to 31 atoms): 21 to 32 s each on one H200.", "HSE06-D3(BJ) single point of a molecule in our DFT code, with a search for lower electronic states (2 atoms): 19 s on 8 vCPUs (AMD EPYC).", "ωB97M-V single point of a molecule in our DFT code, with a search for lower electronic states (2 atoms): 66 s on 8 vCPUs (AMD EPYC).", "HSE06-D3(BJ) single point in our DFT code, with a search for lower electronic states (92 atoms): 20 s on one H200.", "ωB97M-V single point in our DFT code, with a search for lower electronic states (92 atoms): 46 s on one H200.", "r²SCAN+rVV10 single point of a molecule in our DFT code, with a search for lower electronic states, 2 runs (29 to 31 atoms): 47 to 74 s each on 16 vCPUs (AMD EPYC).", "rev-vdW-DF2 single point of a molecule in our DFT code, with a search for lower electronic states, 2 runs (29 to 31 atoms): 32 to 45 s each on 16 vCPUs (AMD EPYC).", "RPBE single point of a molecule in our DFT code, with a search for lower electronic states, 2 runs (29 to 31 atoms): 17 to 28 s each on 16 vCPUs (AMD EPYC).", "ωB97M-V single point of a molecule in our DFT code, with a search for lower electronic states (5 atoms): 17 s on one H100.", "HSE06-D3(BJ) single point in our DFT code, with a search for lower electronic states (92 atoms): 822 s on 16 vCPUs (AMD EPYC 9755).", "ωB97M-V single point in our DFT code, with a search for lower electronic states (92 atoms): 2,588 s on 16 vCPUs (AMD EPYC)."]}